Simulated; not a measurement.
{"formula": "CsK2LaCl6", "space_group": "R3", "property": "Bader charges", "method": {"name": "r²SCAN+rVV10, with Bader's analysis of the density", "program": "our DFT code", "known_error": "In our tests on over 100 crystals, our DFT code's and VASP's mean charges of an element differed by 0.01 e in the median, and by about 0.3 e at most, in perchlorates, where our DFT code's match a calculation with all the electrons."}, "notes": ["A Bader charge is not an oxidation state: in a salt it's usually smaller, and in an alloy it also counts how the atoms share the space.", "Our own script averages the atoms' charges, and gives any maximum of the density on a bond between two like atoms of a non-metal or metalloid to those atoms.", "The remaining notes are on the crystal's structure and ground state.", "The gap of a halide in r²SCAN+rVV10 is typically 25 to 35% too narrow, by our tests."], "structure": {"cell": {"a": 7.858, "c": 20.284}, "sites": [["Cs", "3a", 0, 0, 0], ["K", "3a", 0, 0, 0.2099], ["K", "3a", 0, 0, 0.7277], ["La", "3a", 0, 0, 0.5217], ["Cl", "9b", 0.0358, 0.3447, 0.1205], ["Cl", "9b", 0.0896, 0.712, 0.2789]], "relaxed_in": "r²SCAN+rVV10", "starting_structure": "a calculated one from the Alexandria database"}, "values": {"mean_charges_e": {"Cs": 0.88, "K": 0.86, "La": 2.12, "Cl": -0.79}, "mean_basin_volumes_Å3": {"Cs": 39.5, "K": 21.5, "La": 21.3, "Cl": 38.4}}, "ground_state": {"method": "r²SCAN+rVV10", "program": "our DFT code", "energy_above_hull_meV_per_atom": 72, "magnetic_order": "none"}, "notes_on_the_results": {"notes": ["The basins leave out 8% of the cell, where the density is under 0.001 electrons per bohr³."]}, "run_times": {"this_property": ["Our DFT code, r²SCAN+rVV10 single point with Bader charges (10 atoms, 5×5×5 k-mesh): 45 s on 4 vCPUs (Intel Xeon)."]}}